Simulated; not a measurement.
{"formula": "ThOs4P12", "space_group": "Im-3", "property": "relaxed structure and formation energy", "method": {"name": "r²SCAN", "program": "our DFT code", "known_error": "On compounds other than oxides and halides in our tests, it missed measured formation enthalpies by 0.06 eV per atom and volumes by 1.6% on average. Its competing phases and elements may have used any of our builds. Put on one zero, their energies agreed within 0.13 meV per atom in nine of ten, but about one magnetic run in fifty ended in another state."}, "notes": ["A learned potential took the relaxation's first steps, and DFT finished it. No distortion of lower symmetry was looked for, except any that an order of spins or orbitals brings, so the crystal may be unstable against one.", "The values with spin–orbit coupling rest on a further run, with no atom moved. All the others leave it out. In our tests on ThN and ThTe, the coupling raised the formation energy by 0.01 eV per atom in our DFT code, but by 0.06 and 0.03 in VASP.", "The hull is built from a list of measured and predicted phases of these elements, in the same method. Most of those were relaxed by a learned potential and then loosely by DFT, which in a few left the potential's cell as it was.", "In our tests the cohesive energies of 22 transition metals missed by 0.4 eV per atom on average, and a compound carries its elements' errors in proportion.", "In our tests the cohesive energies of Th to Cm missed by up to 1 eV per atom.", "The formation energy is relative to fcc Th, hcp Os and black P (measured enthalpies usually start from red P or else from white P, which lies higher).", "Our list of phases has no other structure of this formula, so none was compared.", "Thorium has no stable isotope, so this crystal is radioactive."], "caution": "Some of these results are doubtful; see the notes after them.", "structure": {"cell": {"a": 8.102}, "sites": [["Th", "2a", 0, 0, 0], ["Os", "8c", 0.25, 0.25, 0.25], ["P", "24g", 0, 0.1436, 0.3551]], "relaxed_in": "r²SCAN", "before_relaxation": {"source": "a calculated one from the Alexandria database", "space_group": "Im-3", "cell": {"a": 8.125}, "sites": [["Th", "2a", 0, 0, 0], ["Os", "8c", 0.25, 0.25, 0.25], ["P", "24g", 0, 0.1436, 0.3548]]}}, "values": {"formation_energy_eV_per_atom": -0.733, "energy_above_hull_meV_per_atom": 0, "cohesive_energy_eV_per_atom": 5.38, "band_gap_eV": 0.5, "gap_is_direct": false, "least_direct_gap_eV": 0.86, "density_g_per_cm3": 8.52, "volume_Å3_per_atom": 15.64, "magnetic_order": "none", "formation_energy_with_spin_orbit_eV_per_atom": -0.72, "band_gap_with_spin_orbit_eV": 0.51, "least_direct_gap_with_spin_orbit_eV": 0.65, "dimensions_of_bonding": 3, "is_polar": false, "nearest_neighbours_Å": {"P–P": 2.33, "Os–P": 2.36, "Th–P": 3.1}, "neighbours": {"Th": "12 P at 3.10 Å and 8 Os at 3.51 Å", "Os": "6 P at 2.36 Å and 2 Th at 3.51 Å [OsP₆ octahedron, angles 83 to 97°]", "P": "2 P at 2.33 and 2.35 Å, 2 Os at 2.36 Å and 1 Th at 3.10 Å"}, "lowest_mixture_of_other_formulas": [{"formula": "OsP3", "space_group": "P-1", "share_of_atoms": 0.627, "formation_energy_eV_per_atom": -0.538, "structure_is_by_analogy": true}, {"formula": "OsP2", "space_group": "Pnnm", "share_of_atoms": 0.235, "formation_energy_eV_per_atom": -0.607, "structure_is_from": "the Materials Project"}, {"formula": "Th3P4", "space_group": "I-43d", "share_of_atoms": 0.137, "formation_energy_eV_per_atom": -1.63, "structure_is_from": "the Materials Project"}], "energy_above_that_mixture_meV_per_atom": -29}, "notes_on_the_results": {"notes": ["With a gap as narrow as this crystal's, r²SCAN can put the wrong valley lowest, as it does in Ge.", "Through its 12 P, Th shares faces with 8 Os. Through its 6 P, Os shares faces with 2 Th, and corners with 6 Os (Os–P–Os 118°).", "The relaxed crystal is itself among the listed phases, one built by analogy with a form of CeOs₄P₁₂.", "No moments survive from a start with parallel spins.", "The band gap is indirect, from Γ to N. The least direct gap lies at a point near k = (0.08, 0, 0). Here k is in the reciprocal axes of the conventional cell.", "In r²SCAN, a gap as narrow as this crystal's is often half the real one, or less."]}, "run_times": {"relaxation_and_ground_state": ["The learned potential PET-MAD, first guess at the structure, which DFT may not use (17 atoms): 11 s on 4 vCPUs (AMD EPYC).", "Our DFT code, r²SCAN single point, 3 runs (17 atoms): from 7 s (4×4×4 k-mesh) to 33 s (32 k-points, spin-polarised) on 4 vCPUs (Intel Xeon), summing to 65 s.", "Our DFT code, r²SCAN relaxation (17 atoms, 5×5×5 k-mesh, 5 steps): 6 s on 16 vCPUs (AMD EPYC).", "Our DFT code, r²SCAN single point with band energies, 4 runs (17 atoms, 5×5×5 k-mesh): from 10 s (bands at 10 k-points) to 31 s (bands at 19 k-points) on 4 vCPUs (Intel Xeon), summing to 77 s.", "Our DFT code, r²SCAN+SOC single point with band energies (17 atoms, 4×4×4 k-mesh, bands at 9 k-points): 7 s on 16 vCPUs (AMD EPYC).", "Together these used 14 vCPU-minutes."]}}